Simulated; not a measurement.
{"formula": "Ga2SeS", "space_group": "P-3m1", "property": "refractive index and optical absorption", "method": {"name": "r²SCAN+rVV10 by independent particles, moved to HSE06's gap, without excitons, local fields, phonons or spin–orbit coupling", "program": "dft", "known_error": "In our tests on 54 crystals with direct gaps over 1.2 eV, it missed the refractive index measured below the gap by 3% on average, while Abbe numbers were about a quarter too high, and absorption near the edge was often only half the measured."}, "notes": ["Local fields would lower the index and the absorption most for light polarised perpendicular to its layers. In our tests on four layered semiconductors, that index less the one within the layers was 0.2 to 0.6 too high, so a large birefringence may be half the real one, and a small one many times too small or of the wrong sign.", "The onsets share the error of HSE06's gap. In our tests on 150 semiconductors to which it gave 1 to 4 eV, HSE06 missed the measured gap by 0.3 eV on average, and was up to about 1 eV too narrow in ionic ones.", "The remaining notes are on the crystal's structure and ground state.", "The gap in r²SCAN+rVV10 is typically 20 to 30% too narrow, by our tests."], "values": {"refractive_index_at_long_wavelengths": 2.58, "electronic_permittivity": 6.65, "refractive_index_at_589_nm": 2.76, "refractive_index_at_589_nm_by_polarisation": {"across c": 2.76, "along c": 2.77}, "birefringence_at_long_wavelengths": 0.05, "birefringence_at_589_nm": 0.016, "abbe_number": null, "onset_of_direct_absorption_at_1_per_μm_eV": 2.46, "onset_above_band_gap_eV": 0.32, "onset_of_direct_absorption_at_10_per_μm_eV": 3.73, "direct_absorption_at_589_nm_per_μm": 0, "efficiency_of_an_ideal_solar_cell_0.5_μm_thick_by_direct_absorption_percent": 11.3}, "measured": ["Measured on Ga2SeS (alloy, P63/mmc): electronic permittivity 6.21 (single-oscillator fit of optical refractive index)."], "structure": {"cell": {"a": 3.668, "c": 15.828}, "sites": [["Ga", "2d", "1/3", "2/3", 0.1655], ["Ga", "2d", "1/3", "2/3", 0.3193], ["Se", "2d", "1/3", "2/3", 0.6051], ["S", "2d", "1/3", "2/3", 0.8996]], "relaxed_in": "r²SCAN+rVV10", "starting_structure": "a calculated one from the Materials Project"}, "ground_state": {"method": "r²SCAN+rVV10", "program": "dft", "energy_above_hull_meV_per_atom": 11, "magnetic_order": "none"}, "notes_on_the_results": {"notes": ["Every transition is moved up by 0.47 eV, which makes the least direct gap 2.26 eV, as in HSE06. The band gap in HSE06 is 2.14 eV, and without phonons nothing is absorbed between the two.", "The transition across r²SCAN+rVV10's least direct gap, at Γ, is allowed: its Kane energy 2|p|²/m is 2.72 eV, as a mean over polarisations (0.00 across c and 8.2 along c).", "Some polarisation reaches 1 per μm at 2.29 eV, and at 3.21 eV all of them do, a spread of 0.92 eV. By axis, it is first reached at 3.21 eV across c and 2.29 eV along c.", "Up to 9 eV, the mean ε₂, smoothed, has peaks of 15 at 5.4 eV and 9.1 at 7.5 eV.", "The mean index rises by 0.1466 from 656 to 486 nm, for an Abbe number of 12.0, which doesn't count, since the crystal absorbs at or near those wavelengths.", "Sunlight (AM1.5G) offers 11.8 mA/cm² above the band gap of 2.14 eV, of which a film 500 nm thick on a mirror, with no reflection at its front, absorbs 6.7 by direct transitions. With only the radiative loss of a perfect absorber with that gap, a film's efficiency would be 11.3%."]}, "run_times": {"this_property": ["HSE06 single point (8 atoms, 72 k-points): 15 s on 16 vCPUs (AMD EPYC).", "r²SCAN+rVV10 single point with independent-particle optics, 2 runs (8 atoms, 144 k-points): 17 s (1 k-point for the optics, 15 empty bands) and 2.4 min (35 empty bands) on 4 vCPUs (AMD EPYC).", "Together these used 15 vCPU-minutes."]}}